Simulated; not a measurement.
{"title": "Selective deposition: binding and first reactions of Ru(EtCp)₂ [bis(ethylcyclopentadienyl)ruthenium] on bare RuO₂(110)", "notation": "A star marks what is bound to the surface. EtCp is ethylcyclopentadienyl.", "series": [{"series": "Selective deposition: Ru(EtCp)₂ [bis(ethylcyclopentadienyl)ruthenium] on each surface", "what_changes": "the surface"}, {"series": "Selective deposition: each precursor on bare RuO₂(110)", "what_changes": "the precursor"}], "method": {"slab": "The slab was cut from the bulk crystal, with 3 trilayers. The lowest is held at the bulk's places. For this record DFT relaxed all but the 36 held atoms of the slab's 108 (Ru₃₆O₇₂), in a periodic cell of 11.25 by 11.25 Å at 112° (1.18 nm²) that is 30 Å high.", "dft": "Plane-wave PAW DFT, with a cutoff of 540 eV (around which the plane waves fade out), a 3×3 mesh of k-points centred on Γ, Gaussian smearing of 0.2 eV and a dipole correction. Each gas is one molecule in a box, at the same cutoff. Structures were converged on r²SCAN+rVV10's own forces, to 0.03 eV/Å unless a doubt says otherwise, by our optimiser, in which a learned potential only chooses the next point. Each energy is then a single point with a search for lower electronic states, magnetic ones included. That search keeps the slab's magnetic order.", "search_for_poses": "Poses of the whole molecule were proposed by the learned potential PET-MAD-S 1.6.0, the learned potential PET-OMat-S 1.0.0 and another learned potential, from 320 starts and by brief heating. DFT relaxed 7 of the lowest. The bound state is the lowest that stayed whole, of those and of the reactions' own starts, and a lower one may exist.", "search_for_reactions": "The sorts of reaction were chosen by rule, from the molecule's groups and the face's sites. Each was searched with the potential PET-MAD (PET-MAD-S 1.6, learned from r²SCAN without spin), with D3(BJ) added, from many docked starts at a few sites of each kind and from the lowest poses, by climbing from half-made bonds and by driving them. DFT followed the likeliest paths of the likeliest sorts, going by their tops and by how firmly their products are held. A product is its own path's, where one was joined, and a lower one may lie at another site. A saddle has a negative curvature in DFT, and was followed down on both sides. No barrier was searched for between the gas, the bound state and a path's own start. A lower path, or another reaction altogether, may exist.", "warnings": "The optimiser's points go through the program's interface for dynamics, which can warn of a trajectory's energy whenever the search jumps to an unrelated structure. A real change of electronic state at a given structure shows against its single point, and is then listed as a doubt.", "states": "All of these are r²SCAN+rVV10's, unless a key names another method. An atom's number is its place in the cell, and a bonded neighbour is any atom within about 1.3 times the sum of the covalent radii, which at a saddle can be a mere contact. Energies count from the surface before the step, with any arriving gas far away. An imaginary wavenumber is from DFT's curvature along a direction that the optimiser's model gave, so its size is a lower limit. Atoms' moments are Hirshfeld's. Where a molecule has no bound empty level, its LUMO is a state of its box. A d band's centre is taken from 10 eV below the Fermi level to 5 eV above. The dipole is the whole cell's, and is positive where its positive end is on top. Lists of vibrations hold the other atoms still, and so can give a smaller imaginary one. Positions are those of the molecule and the atoms that hold it, with the vacuum along +z."}, "known_errors": ["This method's transition states missed our check against measurements: r²SCAN+rVV10 put 18 of 19, mostly of small molecules on silicon and metals, lower against the gas than experiments do, and was off by 0.38 eV on average (76% of their mean size, or 3.7 decades in a rate at 250 °C), and rev-vdW-DF2 by 0.30 eV (59%). A second check judged r²SCAN+rVV10's mean errors by pass marks that we fixed beforehand. Its measurements are mostly of small molecules, and its desorptions mostly of weakly bound ones, near 200 K. The 55 free-energy barriers to desorption from metals were 22% off, mostly too high, which passes, but is no better than guessing one value for all (rev-vdW-DF2 was 30% off, mostly too low, and misses). Without Au and Ag r²SCAN+rVV10's error is 32%, which would miss. The 31 on bare oxides and graphite were 18% off, which passes (rev-vdW-DF2 was 29% off, and misses). The 20 prefactors of desorption were 1.5 decades off, mostly too high, which only just passes, but is no better than guessing one value for all. The 16 free-energy barriers to a first reaction on metals were 26% off, mostly too low, which misses (rev-vdW-DF2 was 26% off, mostly too low, and misses). The 14 free-energy barriers to a layer's decomposition on metals were 51% off, mostly too high, which misses, and is no better than guessing one value for all (rev-vdW-DF2 was 50% off, and misses). The worst was four times too high, in a perfect layer that left its fragments no free site, and 3 more layers gave no value. The 10 chances that a precursor reacts at a collision were 4.2 decades off, too high in 8, which misses, and is no better than guessing one value for all (rev-vdW-DF2 was 4.0 decades off, too high in 8, and misses). About half of those references are our estimates from the dose that saturates a face, whereas the calculation is for its best site. The 12 chances that H₂ or CH₄ reacts at a collision with a metal were 1.6 decades off, too high in 12, which passes (rev-vdW-DF2 was 1.0 decades off, too high in 10, and passes). The 43 full layers' densities were 27% off, which misses. On metals the outcome was right for 42 of 43 molecules that react on heating, and 18 of 27 that leave whole, which misses. Another 5 of its slowest cases hadn't ended. No rate was checked for a precursor of Mo, Ru or Hf, on a native oxide, or for any precursor on a layer.", "In r²SCAN+rVV10, 39 bound states moved by 0.02 eV on average (1% of the binding), and by 0.2 eV at most. The tops of 34 fastest reactions moved by 0.11 eV (11% of the barrier): four were lower by 0.1 to 0.5 eV, and three were higher, the worst by 0.8 and 1.2 eV. Once a slower reaction's top fell by 0.5 eV, which made it the fastest. Both searches share their potentials and their rules for sites, so they can miss the same path.", "Outside the rates, energies are electronic ones, extrapolated to no smearing, with no zero-point, thermal or entropy terms and no spin–orbit coupling. They hold for this slab and coverage, and the slab's size wasn't varied for this case.", "The face is one ideal slab, without steps, defects or impurities other than any that its description names, and it carries one such molecule in each cell.", "These are calculated steps on ideal slabs, and no forecast of whether or where a film grows, even where the methods agree. A rule that we built on such steps called 22 of 50 published cases of selective deposition rightly (44%), where always saying “no selectivity” gets 25."], "binding": {"value": {"quantity": "adsorption energy, which is negative where it binds. With its sign turned it's the barrier to desorption, if none lies in the way of adsorption", "eV": {"r²SCAN+rVV10": -1.83, "optB88-vdW": -1.88, "rev-vdW-DF2": -1.61, "RPBE": 0.37}}, "relaxed_poses_above_the_lowest_in_r²SCAN+rVV10_eV": "0.00, 0.10, 0.15, 0.15, 0.32, 0.34, 0.47. These are the relaxations' own energies, before any search for a lower magnetic state.", "held_by": "1 bond between its C and the face's Ru", "shortest_distances_Å": {"its C to the face's Ru": 2.44}, "states": {"the surface alone": {"bonded_neighbours_Å": {"Ru81": "O69 1.85, O100 1.97, O98 1.97, O96 1.97, O93 1.97", "Ru84": "O72 1.85, O97 1.97, O96 1.97, O95 1.97, O98 1.97"}, "bader_charges_e": {"Ru81": 1.73, "Ru84": 1.73}, "moments_muB": {"cell": 10.12, "Ru81": -0.88, "Ru84": -0.88}, "work_function_eV": 5.67, "d_band_centres_from_the_fermi_level_eV": {"Ru81": -1.42, "Ru84": -1.42}, "cell's_moment_by_method_muB": {"r²SCAN+rVV10": 10.1, "rev-vdW-DF2": 6.4, "optB88-vdW": 6.9, "RPBE": 7.6}, "dipole_e_Å": 0.07}, "the free molecule": {"bonded_neighbours_Å": {"Ru109": "10 C at 2.18 to 2.19", "C130": "H139 1.08, C131 1.43, C127 1.43, Ru109 2.18", "H135": "C128 1.10"}, "bader_charges_e": {"Ru109": 0.66, "C130": -0.12, "H135": -0.01}, "homo_lumo_gap_eV": {"r²SCAN+rVV10": 4.27}}, "the bound molecule": {"bonded_neighbours_Å": {"Ru81": "O69 1.91, O98 1.97, O96 1.98, O100 1.98, O93 1.98, C130 2.44", "Ru84": "O72 1.87, O96 1.97, O98 1.97, O95 1.99, O97 1.99, H135 1.98", "Ru109": "10 C at 2.16 to 2.20", "C130": "H139 1.09, C131 1.45, C127 1.46, Ru109 2.20, Ru81 2.44", "H135": "C128 1.13, Ru84 1.98"}, "bader_charges_e": {"Ru81": 1.73, "Ru84": 1.7, "Ru109": 0.69, "C130": -0.29, "H135": -0.04, "sum over the atoms from the gas": 0.27}, "moments_muB": {"cell": 10.07, "Ru81": -0.9, "Ru84": -0.75, "Ru109": -0.01, "C130": 0.0, "H135": 0.0}, "work_function_eV": 4.48, "dipole_e_Å": 0.85}}, "vibrations": {"method": "r²SCAN+rVV10, harmonic, with imaginary wavenumbers written as negative", "moving_atoms": "C14H18ORu", "zero_point_energy_less_the_reactants_eV": 0.01, "wavenumbers_per_cm": [3237, 3234, 3225, 3224, 3215, 3205, 3196, 3114, 3108, 3101, 3090, 3041, 3041, 3037, 3027, 3021, 2986, 2675, 1510, 1496, 1490, 1487, 1481, 1478, 1468, 1464, 1417, 1414, 1397, 1392, 1390, 1382, 1374, 1362, 1332, 1312, 1283, 1259, 1246, 1244, 1219, 1191, 1091, 1080, 1075, 1072, 1065, 1065, 1060, 1053, 1033, 1027, 991, 990, 919, 909, 900, 892, 888, 872, 856, 851, 840, 836, 825, 821, 812, 783, 641, 633, 622, 611, 602, 586, 534, 492, 465, 456, 439, 424, 394, 390, 377, 349, 306, 286, 278, 236, 211, 188, 180, 155, 141, 131, 94, 90, 77, 65, 51, 38, 27, 22]}, "positions_Å": "O69 5.32 7.83 11.59; O72 2.74 9.59 11.57; Ru81 5.32 7.84 13.50; Ru84 2.74 9.57 13.44; O93 7.29 7.96 13.61; O95 2.13 11.45 13.62; O96 4.71 9.72 13.55; O97 0.77 9.46 13.57; O98 3.36 7.70 13.54; O100 5.93 5.96 13.59; Ru109 5.33 8.21 18.12; C110 7.00 8.58 19.48; C111 6.59 9.83 18.92; C112 7.42 10.78 18.11; C113 8.68 10.15 17.53; C114 5.22 10.04 19.29; C115 4.79 8.93 20.09; C116 5.89 8.02 20.20; H117 7.97 8.13 19.38; H118 6.81 11.20 17.31; H119 7.70 11.62 18.76; H120 9.38 9.84 18.31; H121 9.20 10.86 16.88; H122 8.44 9.28 16.92; H123 4.63 10.90 19.02; H124 3.81 8.80 20.52; H125 5.89 7.09 20.74; C126 3.70 7.08 17.18; C127 3.98 8.26 16.43; C128 3.02 9.36 16.13; C129 1.99 9.68 17.21; C130 5.34 8.13 15.92; C131 5.89 6.91 16.48; C132 4.87 6.26 17.21; H133 2.76 6.83 17.65; H134 3.56 10.27 15.84; H135 2.37 8.98 15.29; H136 2.49 9.97 18.13; H137 1.36 8.81 17.41; H138 1.35 10.50 16.88; H139 5.94 8.98 15.59; H140 6.89 6.54 16.31; H141 4.95 5.30 17.69"}, "notes_on_the_binding": ["In optB88-vdW the atoms' moments differ much from r²SCAN+rVV10's in the surface alone and the bound molecule.", "In rev-vdW-DF2 the atoms' moments differ much from r²SCAN+rVV10's in the surface alone and the bound molecule.", "In RPBE the atoms' moments differ much from r²SCAN+rVV10's in the surface alone and the bound molecule."], "reactions": [{"sort": "scission of one of its C–H bonds", "equation": "Ru(EtCp)₂ → C₁₄H₁₇Ru* + H*, by C–H scission", "reacting_bonds": {"where_the_path's_search_began": "at a C bonded to two C, one H and one Ru, with the molecule's H brought to an O atom bonded to two Ru, and its C to a Ru atom bonded to five O", "bonds_to_form": ["H124–O106"], "bonds_to_break": ["C115–H124"], "pairs_that_the_search_drew_together": ["C115–Ru82"]}, "outcome": "One saddle was found on the path.", "values": [{"quantity": "barrier, from the bound molecule to the highest saddle", "eV": {"r²SCAN+rVV10": 0.72, "optB88-vdW": 0.68, "rev-vdW-DF2": 0.63, "RPBE": 0.69}, "agreement": "The slab's 3 methods with dispersion span 0.09 eV, or 12% of r²SCAN+rVV10's value."}, {"quantity": "energy of the highest saddle, from the reactants apart", "eV": {"r²SCAN+rVV10": -1.11, "optB88-vdW": -1.2, "rev-vdW-DF2": -0.98, "RPBE": 1.06}}, {"quantity": "reaction energy with all the products on the surface, from the reactants apart", "eV": {"r²SCAN+rVV10": -2.14, "optB88-vdW": -2.1, "rev-vdW-DF2": -1.84, "RPBE": 0.16}}], "notes": ["In optB88-vdW the atoms' moments differ much from r²SCAN+rVV10's in the surface before the step, the path's start, the saddle and the path's end.", "In rev-vdW-DF2 the atoms' moments differ much from r²SCAN+rVV10's in the surface before the step, the path's start, the saddle and the path's end.", "In RPBE the atoms' moments differ much from r²SCAN+rVV10's in the surface before the step, the path's start, the saddle and the path's end."], "states": [{"state": "the path's start", "is": "a minimum", "energy_eV": -1.66, "lengths_Å": {"H124–O106": 2.42, "C115–H124": 1.1, "C115–Ru82": 2.34}, "bonded_neighbours_Å": {"Ru82": "O70 1.91, O94 1.98, O99 1.98, O102 1.98, O92 1.99, C115 2.34", "O106": "Ru86 1.92, Ru88 1.92", "C115": "H124 1.10, C116 1.45, C114 1.45, Ru109 2.16, Ru82 2.34", "H124": "C115 1.10"}, "bader_charges_e": {"Ru82": 1.71, "O106": -0.85, "C115": -0.29, "H124": 0.12, "sum over the atoms from the gas": 0.25}, "moments_muB": {"cell": 10.1, "Ru82": -0.84, "O106": 0.4, "C115": -0.01, "H124": 0.0}, "work_function_eV": 4.52, "dipole_e_Å": 0.82}, {"state": "the saddle", "is": "a saddle", "energy_eV": -1.11, "lengths_Å": {"H124–O106": 1.36, "C115–H124": 1.34, "C115–Ru82": 2.17}, "angles_deg": {"C115–H124–O106": 161}, "imaginary_wavenumber_per_cm": 1429, "bonded_neighbours_Å": {"Ru82": "O70 1.96, O94 1.98, O99 1.98, O92 1.99, O102 1.99, C115 2.17", "O106": "Ru86 1.97, Ru88 2.00", "C115": "H124 1.34, C116 1.46, C114 1.47, Ru109 2.16, Ru82 2.17", "H124": "C115 1.34"}, "bader_charges_e": {"Ru82": 1.72, "O106": -0.95, "C115": -0.45, "H124": 0.41, "sum over the atoms from the gas": 0.36}, "moments_muB": {"cell": 9.66, "Ru82": -0.93, "O106": 0.2, "C115": -0.01, "H124": 0.0}, "work_function_eV": 4.54, "dipole_e_Å": 0.81}, {"state": "the path's end", "is": "a minimum", "energy_eV": -2.14, "lengths_Å": {"H124–O106": 0.98, "C115–H124": 2.66, "C115–Ru82": 2.04}, "bonded_neighbours_Å": {"Ru82": "O102 1.97, O94 1.98, O92 1.98, O99 1.99, O70 2.05, C115 2.04", "O106": "H124 0.98, Ru88 2.05, Ru86 2.05", "C115": "C114 1.44, C116 1.45, Ru82 2.04, Ru109 2.21", "H124": "O106 0.98"}, "bader_charges_e": {"Ru82": 1.73, "O106": -1.1, "C115": -0.3, "H124": 0.58, "sum over the atoms from the gas": 0.53}, "moments_muB": {"cell": 9.18, "Ru82": -1.11, "O106": 0.06, "C115": -0.01, "H124": 0.0}, "work_function_eV": 4.54, "dipole_e_Å": 0.81}], "vibrations_at_its_top": {"method": "r²SCAN+rVV10, harmonic, with imaginary wavenumbers written as negative", "moving_atoms": "C14H18ORu", "zero_point_energy_less_the_reactants_eV": -0.14, "wavenumbers_per_cm": [3232, 3222, 3219, 3207, 3202, 3190, 3172, 3125, 3108, 3094, 3059, 3054, 3042, 3019, 3014, 2990, 2907, 1504, 1491, 1486, 1480, 1477, 1475, 1467, 1451, 1449, 1414, 1405, 1393, 1393, 1379, 1371, 1368, 1331, 1329, 1293, 1286, 1254, 1251, 1224, 1217, 1162, 1101, 1079, 1078, 1067, 1062, 1060, 1056, 1040, 1032, 991, 988, 953, 926, 922, 910, 904, 891, 881, 853, 844, 838, 832, 815, 803, 792, 685, 655, 640, 619, 611, 600, 535, 493, 487, 459, 430, 416, 398, 383, 373, 349, 340, 265, 252, 234, 219, 203, 193, 160, 137, 121, 103, 90, 82, 76, 61, 45, 30, 25, -1429]}, "positions_Å": {"the saddle": "O70 1.75 2.59 11.58; Ru82 1.82 2.65 13.54; Ru86 2.25 6.11 13.62; Ru88 4.84 4.36 13.62; O92 1.16 4.52 13.52; O94 3.79 2.75 13.45; O99 2.42 0.76 13.62; O102 -0.17 2.52 13.65; O106 3.40 5.04 14.82; Ru109 2.10 3.60 17.66; C110 2.98 1.57 17.51; C111 1.55 1.48 17.49; C112 0.71 0.65 18.40; C113 0.69 -0.82 17.96; C114 1.09 2.25 16.38; C115 2.24 2.79 15.66; C116 3.41 2.34 16.40; H117 3.62 1.12 18.26; H118 1.10 0.73 19.42; H119 -0.31 1.04 18.42; H120 1.71 -1.23 17.93; H121 0.27 -0.91 16.96; H122 0.10 -1.42 18.65; H123 0.05 2.33 16.09; H124 2.63 4.02 15.28; H125 4.43 2.62 16.18; C126 1.66 5.74 17.68; C127 0.62 5.03 18.38; C128 -0.83 4.96 18.03; C129 -1.16 5.20 16.56; C130 1.25 4.37 19.49; C131 2.65 4.67 19.48; C132 2.90 5.52 18.35; H133 1.52 6.31 16.77; H134 -1.22 3.99 18.35; H135 -1.37 5.72 18.62; H136 -0.57 4.50 15.94; H137 -0.90 6.21 16.24; H138 -2.22 5.02 16.36; H139 0.74 3.74 20.20; H140 3.38 4.32 20.19; H141 3.86 5.91 18.05", "the path's end": "O70 1.77 2.62 11.59; Ru82 1.78 2.63 13.64; Ru86 2.23 6.12 13.60; Ru88 4.86 4.34 13.60; O92 1.18 4.51 13.63; O94 3.76 2.77 13.55; O99 2.39 0.73 13.56; O102 -0.18 2.49 13.68; O106 3.56 5.25 14.89; Ru109 2.00 3.47 17.54; C110 3.02 1.53 17.59; C111 1.61 1.33 17.72; C112 0.90 0.59 18.81; C113 0.77 -0.89 18.44; C114 0.99 1.85 16.54; C115 2.01 2.34 15.64; C116 3.27 2.15 16.33; H117 3.76 1.26 18.33; H118 1.45 0.70 19.75; H119 -0.09 1.02 18.96; H120 1.75 -1.34 18.31; H121 0.23 -1.00 17.49; H122 0.23 -1.44 19.21; H123 -0.07 1.83 16.34; H124 3.19 4.72 15.63; H125 4.25 2.44 15.96; C126 1.49 5.61 17.47; C127 0.50 4.89 18.21; C128 -0.96 4.78 17.88; C129 -1.28 4.94 16.40; C130 1.16 4.31 19.34; C131 2.54 4.65 19.29; C132 2.75 5.46 18.13; H133 1.32 6.17 16.57; H134 -1.33 3.81 18.25; H135 -1.51 5.55 18.44; H136 -0.70 4.19 15.83; H137 -1.02 5.93 16.05; H138 -2.34 4.76 16.21; H139 0.68 3.69 20.09; H140 3.30 4.36 20.00; H141 3.69 5.89 17.82"}}, {"sort": "scission of its Ru–EtCp bond", "equation": "Ru(EtCp)₂ → Ru(EtCp)* + EtCp* (path 1 of 2)", "reacting_bonds": {"where_the_path's_search_began": "with the molecule's Ru brought to an O atom bonded to two Ru, and its C to a Ru atom bonded to five O", "bonds_to_break": ["Ru109–C110", "Ru109–C111", "Ru109–C114", "Ru109–C115", "Ru109–C116"], "pairs_that_the_search_drew_together": ["Ru109–O103", "C114–Ru79"]}, "outcome": "Two saddles were found on the path. The product has a lower form, which a learned potential found and DFT relaxed, and the way to it wasn't calculated. The reaction energy is that form's.", "doubts": ["Some of these results are doubtful; see the notes after them."], "values": [{"quantity": "barrier, from the bound molecule to the highest saddle", "eV": {"r²SCAN+rVV10": 0.98, "optB88-vdW": 0.75, "rev-vdW-DF2": 0.94, "RPBE": 1.9}, "agreement": "The slab's 3 methods with dispersion span 0.23 eV, or 23% of r²SCAN+rVV10's value."}, {"quantity": "energy of the highest saddle, from the reactants apart", "eV": {"r²SCAN+rVV10": -0.85, "optB88-vdW": -1.13, "rev-vdW-DF2": -0.67, "RPBE": 2.27}}, {"quantity": "reaction energy with all the products on the surface, from the reactants apart", "eV": {"r²SCAN+rVV10": -1.96, "optB88-vdW": -2.25, "rev-vdW-DF2": -1.82, "RPBE": 1.62}}], "notes": ["In optB88-vdW the atoms' moments differ much from r²SCAN+rVV10's in the surface before the step, the path's start, saddle 1, saddle 2, the path's end and the settled product.", "In rev-vdW-DF2 the atoms' moments differ much from r²SCAN+rVV10's in the surface before the step, the path's start, saddle 1, saddle 2, the path's end and the settled product.", "In RPBE the atoms' moments differ much from r²SCAN+rVV10's in the surface before the step, the path's start, saddle 1, saddle 2, the path's end and the settled product."], "states": [{"state": "saddle 1", "is": "a saddle", "energy_eV": -0.85, "lengths_Å": {"Ru109–C110": 3.09, "Ru109–C111": 3.94, "Ru109–C114": 3.99, "Ru109–C115": 3.15, "Ru109–C116": 2.4, "Ru109–O103": 1.96, "C114–Ru79": 2.27}, "imaginary_wavenumber_per_cm": 43, "bonded_neighbours_Å": {"Ru79": "O67 1.96, O93 1.98, O91 1.98, O100 1.98, O101 1.99, C114 2.27", "O103": "Ru87 1.96, Ru109 1.96, Ru85 1.98", "Ru109": "O103 1.96, C132 2.15, C130 2.16, C127 2.17, C126 2.18, C131 2.19, C116 2.40", "C110": "H117 1.08, C111 1.37, C116 1.46", "C111": "C110 1.37, C114 1.47, C112 1.49", "C114": "H123 1.10, C115 1.42, C111 1.47, Ru79 2.27", "C115": "H124 1.08, C116 1.40, C114 1.42", "C116": "H125 1.08, C115 1.40, C110 1.46, Ru109 2.40"}, "bader_charges_e": {"Ru79": 1.72, "O103": -0.94, "Ru109": 0.97, "C110": -0.05, "C111": -0.01, "C114": -0.21, "C115": -0.02, "C116": -0.14, "sum over the atoms from the gas": 0.69}, "moments_muB": {"cell": 9.71, "Ru79": -1.0, "O103": 0.2, "Ru109": 0.38, "C110": 0.0, "C111": 0.0, "C114": 0.0, "C115": 0.02, "C116": 0.01}, "work_function_eV": 4.13, "dipole_e_Å": 1.08}, {"state": "the settled product", "bonded_neighbours_Å": {"Ru79": "O67 1.95, O91 1.96, O100 1.97, O101 1.98, O93 1.99, C114 2.32", "O103": "Ru85 1.96, Ru87 2.06, Ru109 2.18", "Ru109": "O97 2.04, O103 2.18, O104 2.22, C131 2.15, C130 2.16, C127 2.18, C132 2.18, C126 2.19", "C110": "H117 1.08, C116 1.38, C111 1.41", "C111": "C110 1.41, C114 1.42, C112 1.49", "C114": "H123 1.09, C111 1.42, C115 1.50, Ru79 2.32", "C115": "H124 1.09, C116 1.43, C114 1.50, Ru80 2.26", "C116": "H125 1.08, C110 1.38, C115 1.43"}, "bader_charges_e": {"Ru79": 1.72, "O103": -0.96, "Ru109": 0.95, "C110": -0.02, "C111": -0.02, "C114": -0.2, "C115": -0.19, "C116": -0.03}, "moments_muB": {"cell": 8.67, "Ru79": -1.07, "O103": 0.17, "Ru109": -0.03, "C110": -0.01, "C111": -0.01, "C114": 0.0, "C115": -0.01, "C116": -0.01}, "work_function_eV": 4.28, "dipole_e_Å": 0.99}], "notes_on_the_results": {"doubts": ["At the path's start Ru109–C111, Ru109–C114 and Ru109–C115 parted already. No saddle was located for that, and one may lie higher.", "In saddle 1 the molecule comes within 2.4 Å of its periodic image, so the values are those of a crowded layer.", "At saddle 1 none of the step's own bonds is clearly forming or breaking: each is either well beyond a bond's length or little changed by the unstable mode, in which Ru109 moves most. So it's either a very loose saddle or that of another motion on the way, such as a group's turning. Values that rest on it are this path's, and a better path may lie lower."]}}, {"sort": "scission of its Ru–EtCp bond", "equation": "Ru(EtCp)₂ → Ru(EtCp)* + EtCp* (path 2 of 2)", "outcome": "DFT joined no sound path from the reactants to the product. A further search near the proposed top found a saddle.", "doubts": ["Some of these results are doubtful; see the notes after them."], "values": [{"quantity": "barrier, from the bound molecule to the highest saddle", "eV": {"r²SCAN+rVV10": 1.07, "optB88-vdW": 0.92, "rev-vdW-DF2": 1.05, "RPBE": 1.57}, "agreement": "The slab's 3 methods with dispersion span 0.15 eV, or 14% of r²SCAN+rVV10's value."}, {"quantity": "energy of the highest saddle, from the reactants apart", "eV": {"r²SCAN+rVV10": -0.76, "optB88-vdW": -0.96, "rev-vdW-DF2": -0.56, "RPBE": 1.93}}, {"quantity": "reaction energy with all the products on the surface, from the reactants apart", "eV": {"r²SCAN+rVV10": -1.98, "optB88-vdW": -2.26, "rev-vdW-DF2": -1.87, "RPBE": 1.22}}], "notes": ["In optB88-vdW the atoms' moments differ much from r²SCAN+rVV10's in the surface before the step, the surface after the step and the saddle.", "In rev-vdW-DF2 the atoms' moments differ much from r²SCAN+rVV10's in the surface before the step, the surface after the step and the saddle.", "In RPBE the atoms' moments differ much from r²SCAN+rVV10's in the surface before the step, the surface after the step and the saddle."], "states": [{"state": "the saddle", "lengths_Å": {"Ru109–C126": 2.66, "Ru109–C127": 2.48, "Ru109–C130": 2.18, "Ru109–C131": 2.18, "Ru109–C132": 2.41, "Ru109–O103": 2.14, "C132–Ru83": 3.49}, "imaginary_wavenumber_per_cm": 51, "bonded_neighbours_Å": {"Ru83": "O71 1.87, O99 1.97, O97 1.98, O94 1.98, O95 1.99", "O103": "Ru85 1.99, Ru87 1.99, Ru109 2.14", "Ru109": "9 C at 2.12 to 2.48, O103 2.14", "C126": "H133 1.10, C127 1.41, C132 1.42", "C127": "C126 1.41, C130 1.43, C128 1.50, Ru109 2.48", "C130": "H139 1.08, C131 1.43, C127 1.43, Ru109 2.18", "C131": "H140 1.08, C132 1.42, C130 1.43, Ru109 2.18", "C132": "H141 1.08, C131 1.42, C126 1.42, Ru109 2.41"}, "bader_charges_e": {"Ru83": 1.67, "O103": -0.97, "Ru109": 0.96, "C126": -0.06, "C127": -0.07, "C130": -0.13, "C131": -0.1, "C132": -0.06}, "moments_muB": {"cell": 9.08, "Ru83": -0.73, "O103": 0.1, "Ru109": -0.36, "C126": -0.11, "C127": 0.01, "C130": -0.01, "C131": -0.01, "C132": 0.0}, "work_function_eV": 3.27, "dipole_e_Å": 1.64}, {"state": "the surface after the step", "is": "a minimum", "energy_eV": -1.98, "lengths_Å": {"Ru109–C110": 6.33, "Ru109–C111": 5.88, "Ru109–C114": 4.62, "Ru109–C115": 4.69, "Ru109–C116": 5.99, "Ru109–O103": 2.18, "C114–Ru79": 2.33}, "bonded_neighbours_Å": {"Ru79": "O67 1.95, O91 1.96, O101 1.97, O100 1.97, O93 1.99, C114 2.33", "O103": "Ru85 1.97, Ru87 2.06, Ru109 2.18", "Ru109": "O97 2.04, O103 2.18, O104 2.19, C131 2.14, C130 2.14, C127 2.14, C126 2.18, C132 2.19", "C110": "H117 1.08, C116 1.38, C111 1.41", "C111": "C110 1.41, C114 1.42, C112 1.49", "C114": "H123 1.09, C111 1.42, C115 1.50, Ru79 2.33", "C115": "H124 1.09, C116 1.43, C114 1.50, Ru80 2.26", "C116": "H125 1.08, C110 1.38, C115 1.43"}, "bader_charges_e": {"Ru79": 1.72, "O103": -0.97, "Ru109": 0.96, "C110": -0.01, "C111": -0.02, "C114": -0.19, "C115": -0.18, "C116": -0.02, "sum over the atoms from the gas": 0.9}, "moments_muB": {"cell": 8.78, "Ru79": -1.05, "O103": 0.17, "Ru109": -0.03, "C110": -0.01, "C111": -0.01, "C114": 0.0, "C115": -0.01, "C116": -0.01}, "work_function_eV": 4.25, "cell's_moment_by_method_muB": {"r²SCAN+rVV10": 8.8, "rev-vdW-DF2": 4.7, "optB88-vdW": 5.2, "RPBE": 5.9}, "dipole_e_Å": 1.01, "other_bonds_since_the_reactants": "Ru80–C115, O97–Ru109 and O104–Ru109 formed"}], "notes_on_the_results": {"doubts": ["Its saddle is that of one stage of the reaction, and wasn't joined to the reactants and the product, so a higher one may lie on the way.", "In the surface after the step the molecule comes within 2.8 Å of its periodic image, so the values are those of a crowded layer."]}}], "rates": {"about": "Rates are by transition-state theory, from each named method's energies on r²SCAN+rVV10's structures, with a value for each temperature. The spread is the range of the methods' logarithms. rev-vdW-DF2 and optB88-vdW are close kin, so their agreement shows little. Gases are ideal, with their translation, rigid rotation, symmetry number and spin. Calculated vibrations are r²SCAN+rVV10's harmonic ones, of the whole molecule and of the surface's light atoms that it engages. A small imaginary one counts as real, and any under 50 cm⁻¹ is raised to that. Estimated vibrations come from a rule of ours, which turns a gas's rigid motions into soft vibrations and is fitted to calculated ones, so their prefactors are only typical ones. On 919 calculated states, most of them outside that fit, it misses the free energy's thermal part by 12% on average (about 13-fold in a rate at 280 °C), and by far more with bulky ligands, so it's shifted to match a like calculated state where there is one. Every site is taken to cover 0.2 nm², to match the calculated one, to ignore its neighbours and to trap each molecule that strikes it while it's empty. Desorption follows from that by detailed balance. “At once” marks a constant over kT/h, about 10¹³ s⁻¹, where this theory fails and no spread is given. A reaction's rate is how fast an unreacted site is converted for good, if that were its only reaction. A product can fall back until its by-product leaves, or until a further step uses it up, which is assumed to take a second. Only the time that a site spends unreacted is counted, so a rate can exceed that step's. The rate includes the wait for a molecule, so it can't exceed the collisions, and methods that all reach that limit may still differ on the barrier. Tunnelling, other conformers and a weakly bound molecule's free gliding are left out, so the spread isn't the whole error. These are single steps on an ideal face, and not rates of growth.", "celsius": [150, 250, 350, 450], "gas_pressure_Pa": 10, "log10_collisions_with_a_site_per_second": [4.2, 4.1, 4.1, 4.1], "the_whole_molecule": {"vibrations": "calculated", "entropy_of_adsorption_J_per_mol_K_at_250_C_and_1_bar": -201, "desorption": {"log10_prefactor_per_second_at_250_C": 18.4, "arrhenius_activation_energy_eV_at_250_C": {"r²SCAN+rVV10": 1.75, "rev-vdW-DF2": 1.53, "optB88-vdW": 1.8}, "log10_rate_constant_per_second": {"r²SCAN+rVV10": [-2.5, 1.5, 4.2, 6.2], "rev-vdW-DF2": [0.2, 3.7, 6.0, 7.7], "optB88-vdW": [-3.0, 1.1, 3.8, 5.8], "spread": [3.2, 2.6, 2.2, 1.9]}}, "log10_share_of_sites_taken_if_it_did_not_react": {"r²SCAN+rVV10": [0.0, 0.0, -0.4, -2.1], "rev-vdW-DF2": [0.0, -0.1, -1.9, -3.6], "optB88-vdW": [0.0, 0.0, -0.2, -1.8], "spread": [0.0, 0.1, 1.7, 1.8]}}, "reactions": [{"equation": "Ru(EtCp)₂ → C₁₄H₁₇Ru* + H*, by C–H scission", "note": "By r²SCAN+rVV10 at 150 °C its product mostly falls back, so its rate rests on the assumed further step, and would be higher if that is quicker.", "vibrations": "calculated", "over_its_transition_state_from_the_bound_molecule": {"log10_prefactor_per_second_at_250_C": 13.1, "arrhenius_activation_energy_eV_at_250_C": {"r²SCAN+rVV10": 0.61, "rev-vdW-DF2": 0.52, "optB88-vdW": 0.57}, "log10_rate_constant_per_second": {"r²SCAN+rVV10": [5.8, 7.2, 8.2, 8.9], "rev-vdW-DF2": [6.9, 8.1, 8.9, 9.5], "optB88-vdW": [6.4, 7.6, 8.5, 9.2], "spread": [1.1, 0.9, 0.7, 0.6]}}, "log10_reverse_rate_constant_per_second": {"r²SCAN+rVV10": [2.3, 4.4, 5.8, 6.8], "rev-vdW-DF2": [4.4, 6.0, 7.2, 8.0], "optB88-vdW": [3.9, 5.7, 6.9, 7.7], "spread": [2.1, 1.6, 1.4, 1.2]}, "log10_rate_of_first_reaching_its_product_per_site_per_second": {"r²SCAN+rVV10": [4.2, 4.1, 4.1, 4.1], "rev-vdW-DF2": [4.2, 4.1, 4.1, 4.1], "optB88-vdW": [4.2, 4.1, 4.1, 4.1], "spread": [0.0, 0.0, 0.0, 0.0]}, "log10_rate_per_site_per_second_if_it_were_the_only_reaction": {"r²SCAN+rVV10": [3.5, 2.8, 2.0, 0.0], "rev-vdW-DF2": [2.6, 1.9, -0.2, -2.1], "optB88-vdW": [2.4, 2.0, 1.5, -0.3], "spread": [1.1, 0.9, 2.2, 2.1]}}, {"equation": "Ru(EtCp)₂ → Ru(EtCp)* + EtCp* (path 1 of 2)", "note": "By r²SCAN+rVV10 at 150 °C its product mostly falls back, so its rate rests on the assumed further step, and would be higher if that is quicker.", "vibrations": "calculated and estimated", "over_its_transition_state_from_the_bound_molecule": {"log10_prefactor_per_second_at_250_C": 13.5, "log10_rate_constant_per_second": {"r²SCAN+rVV10": [2.6, 4.7, 6.1, 7.1], "rev-vdW-DF2": [3.2, 5.1, 6.5, 7.4], "optB88-vdW": [5.4, 6.9, 8.0, 8.8], "spread": [2.8, 2.2, 1.9, 1.7]}}, "log10_rate_per_site_per_second_if_it_were_the_only_reaction": {"r²SCAN+rVV10": [1.3, 1.1, 0.5, -1.3], "rev-vdW-DF2": [2.3, 1.8, -0.3, -2.3], "optB88-vdW": [3.9, 3.3, 2.6, 0.7], "spread": [2.6, 2.2, 2.9, 3.0]}}, {"equation": "Ru(EtCp)₂ → Ru(EtCp)* + EtCp* (path 2 of 2)", "note": "By r²SCAN+rVV10 at 250 °C its product mostly falls back, so its rate rests on the assumed further step, and would be higher if that is quicker.", "vibrations": "calculated and estimated", "over_its_transition_state_from_the_bound_molecule": {"log10_prefactor_per_second_at_250_C": 13.1, "log10_rate_constant_per_second": {"r²SCAN+rVV10": [1.1, 3.4, 4.9, 6.1], "rev-vdW-DF2": [1.3, 3.6, 5.1, 6.2], "optB88-vdW": [2.9, 4.8, 6.1, 7.1], "spread": [1.8, 1.4, 1.2, 1.0]}}, "log10_rate_per_site_per_second_if_it_were_the_only_reaction": {"r²SCAN+rVV10": [0.9, 1.2, 0.7, -1.2], "rev-vdW-DF2": [1.3, 2.2, 0.0, -2.0], "optB88-vdW": [2.8, 3.4, 2.8, 0.8], "spread": [1.9, 2.2, 2.8, 2.8]}}]}, "notes_on_the_results": {"doubts": ["This slab's lowest state is magnetic in r²SCAN+rVV10, and more weakly so in RPBE, which wasn't checked against a measurement."]}, "run_times": ["placing of the adsorbate's starts, by geometry alone: 8 s on 4 vCPUs (AMD EPYC).", "relaxations with a learned potential, and not DFT, 2 runs (141 atoms): 3 to 70 s each on one shared H100.", "anneals by molecular dynamics, and relaxations with a learned potential, and not DFT, 5 runs (141 atoms): 24 to 66 s each on one shared H100.", "search for poses with the learned potential PET-MAD-S 1.6.0 and D3 (141 atoms): 2,008 s on 16 vCPUs (AMD EPYC).", "search for poses with the learned potential PET-OMat-S 1.0.0 and D3 (141 atoms): 1,582 s on 16 vCPUs (AMD EPYC).", "r²SCAN+rVV10 relaxation, with the learned potential PET-MAD choosing the steps, 12 runs (108 to 141 atoms): 638 to 3,797 s each on 32 vCPUs (AMD EPYC, Intel Xeon).", "r²SCAN+rVV10 single point, with a search for lower electronic states, 19 runs (108 to 141 atoms): 430 to 1,561 s each on 32 vCPUs (AMD EPYC, Intel Xeon).", "r²SCAN+rVV10 relaxation of a molecule in the DFT code, with the learned potential PET-MAD choosing the steps, 2 runs (33 atoms): 48 to 336 s each on 16 vCPUs (AMD EPYC).", "r²SCAN+rVV10 single point of a molecule in the DFT code, with a search for lower electronic states (33 atoms): 36 s on 16 vCPUs (AMD EPYC).", "search for the step's paths with the learned potential PET-MAD and D3(BJ), 2 runs (141 atoms): 4,960 to 11,246 s each on 16 vCPUs (AMD EPYC).", "r²SCAN+rVV10 search for saddles and their ends in the DFT code, with the learned potential PET-MAD choosing the steps, 7 runs (141 atoms): 4,785 to 54,166 s each on 32 vCPUs (AMD EPYC, Intel Xeon).", "rev-vdW-DF2 single point, with a search for lower electronic states, 5 runs (108 to 141 atoms): 255 to 648 s each on 32 vCPUs (AMD EPYC, Intel Xeon).", "optB88-vdW single point, with a search for lower electronic states, 5 runs (108 to 141 atoms): 238 to 537 s each on 32 vCPUs (AMD EPYC, Intel Xeon).", "RPBE single point, with a search for lower electronic states, 5 runs (108 to 141 atoms): 263 to 550 s each on 32 vCPUs (AMD EPYC).", "rev-vdW-DF2 single point of a molecule in the DFT code, with a search for lower electronic states (33 atoms): 32 s on 16 vCPUs (AMD EPYC).", "optB88-vdW single point of a molecule in the DFT code, with a search for lower electronic states (33 atoms): 22 s on 16 vCPUs (AMD EPYC).", "RPBE single point of a molecule in the DFT code, with a search for lower electronic states (33 atoms): 24 s on 16 vCPUs (AMD EPYC).", "rev-vdW-DF2 single points on 4 structures in the DFT code, with a search for lower electronic states (141 atoms): 1,237 s on 32 vCPUs (AMD EPYC).", "optB88-vdW single points on 4 structures in the DFT code, with a search for lower electronic states (141 atoms): 2,558 s on 32 vCPUs (Intel Xeon).", "RPBE single points on 4 structures in the DFT code, with a search for lower electronic states (141 atoms): 1,246 s on 32 vCPUs (AMD EPYC).", "rev-vdW-DF2 single points on 3 structures in the DFT code, with a search for lower electronic states, 2 runs (141 atoms): 945 to 1,452 s each on 32 vCPUs (AMD EPYC, Intel Xeon).", "optB88-vdW single points on 3 structures in the DFT code, with a search for lower electronic states, 2 runs (141 atoms): 982 to 1,868 s each on 32 vCPUs (AMD EPYC).", "RPBE single points on 3 structures in the DFT code, with a search for lower electronic states, 2 runs (141 atoms): 889 to 1,997 s each on 32 vCPUs (AMD EPYC, Intel Xeon).", "search for the lowest product with the learned potential PET-MAD and D3(BJ) (141 atoms): 1,479 s on 16 vCPUs (AMD EPYC 9755).", "r²SCAN+rVV10 search near a path's top in the DFT code, with the learned potential PET-MAD choosing the steps (141 atoms): 6,607 s on 32 vCPUs (AMD EPYC).", "r²SCAN+rVV10 force constants by finite differences in the DFT code, 16 runs (108 to 141 atoms): 623 to 7,887 s each on 32 vCPUs (AMD EPYC, Intel Xeon).", "r²SCAN+rVV10 force constants by finite differences in the DFT code (33 atoms): 1,749 s on 16 vCPUs (AMD EPYC)."]}